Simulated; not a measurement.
{"formula": "C9H11AlN2", "space_group": "C2/m", "property": "electric field gradients and quadrupole couplings", "method": {"name": "r²SCAN+rVV10", "program": "dft", "known_error": "In our tests on 74 crystals, 83 quadrupole couplings of various elements lay typically 10% from the measured ones, and within 25% four times in five, though small ones can be far off."}, "notes": ["The gradients are for atoms at rest. Vzz is the tensor's principal value of largest size. A coupling is the size of eQVzz/h, for the isotope's tabulated quadrupole moment Q (Stone, IAEA, INDC(NDS)-0833, 2021). A site's number counts its element's sites in the structure's order.", "Our tests had no ²H, and no ¹⁴N in a molecule. Where water or a CH₃, NH₃ or NH₄ group turns, a measured coupling is an average, and can be far smaller.", "The remaining notes are on the crystal's structure and ground state.", "In a crystal of molecules, the gap in r²SCAN+rVV10 was typically 35 to 45% narrower than by G₀W₀ in our tests."], "caution": "Some of these results are doubtful; see the notes after them.", "values": {"sites": {"N1": {"Vzz_1e21_V_per_m2": 6.82, "asymmetry": 0.62, "isotope": "14N", "quadrupole_coupling_size_MHz": 3.37, "highest_NQR_line_MHz": 3.05}, "N2": {"Vzz_1e21_V_per_m2": 8.26, "asymmetry": 0.16, "isotope": "14N", "quadrupole_coupling_size_MHz": 4.08, "highest_NQR_line_MHz": 3.22}, "H1": {"Vzz_1e21_V_per_m2": 2.92, "asymmetry": 0.09, "isotope": "2H", "quadrupole_coupling_size_MHz": 0.202, "highest_NQR_line_MHz": 0.156}, "H2": {"Vzz_1e21_V_per_m2": 2.91, "asymmetry": 0.07, "isotope": "2H", "quadrupole_coupling_size_MHz": 0.201, "highest_NQR_line_MHz": 0.154}, "H3": {"Vzz_1e21_V_per_m2": 2.89, "asymmetry": 0.07, "isotope": "2H", "quadrupole_coupling_size_MHz": 0.2, "highest_NQR_line_MHz": 0.153}, "H4": {"Vzz_1e21_V_per_m2": 2.89, "asymmetry": 0.06, "isotope": "2H", "quadrupole_coupling_size_MHz": 0.199, "highest_NQR_line_MHz": 0.152}, "H5": {"Vzz_1e21_V_per_m2": 2.95, "asymmetry": 0.07, "isotope": "2H", "quadrupole_coupling_size_MHz": 0.204, "highest_NQR_line_MHz": 0.157}, "H6": {"Vzz_1e21_V_per_m2": 2.91, "asymmetry": 0.06, "isotope": "2H", "quadrupole_coupling_size_MHz": 0.201, "highest_NQR_line_MHz": 0.153}, "H7": {"Vzz_1e21_V_per_m2": 2.94, "asymmetry": 0.06, "isotope": "2H", "quadrupole_coupling_size_MHz": 0.203, "highest_NQR_line_MHz": 0.156}, "H8": {"Vzz_1e21_V_per_m2": 2.91, "asymmetry": 0.05, "isotope": "2H", "quadrupole_coupling_size_MHz": 0.201, "highest_NQR_line_MHz": 0.153}, "Al": {"Vzz_1e21_V_per_m2": -5.25, "asymmetry": 0.87, "Vzz_axis": "along b", "isotope": "27Al", "quadrupole_coupling_size_MHz": 18.6, "highest_NQR_line_MHz": 5.03}, "C1": {"Vzz_1e21_V_per_m2": -1.96, "asymmetry": 0.66}, "C2": {"Vzz_1e21_V_per_m2": -2.48, "asymmetry": 0.55}, "C3": {"Vzz_1e21_V_per_m2": 1.85, "asymmetry": 0.4}, "C4": {"Vzz_1e21_V_per_m2": 2.12, "asymmetry": 0.38}, "C5": {"Vzz_1e21_V_per_m2": 2.84, "asymmetry": 0.25}, "C6": {"Vzz_1e21_V_per_m2": 3.01, "asymmetry": 0.09}, "C7": {"Vzz_1e21_V_per_m2": 2.41, "asymmetry": 0.25}, "C8": {"Vzz_1e21_V_per_m2": -2.17, "asymmetry": 0.05}}}, "structure": {"cell": {"a": 15.699, "b": 7.199, "c": 8.384, "beta": 111}, "sites": [["N", "4i", 0.0648, 0, 0.3849], ["N", "4i", 0.1131, 0, 0.5567], ["H", "4i", 0.0962, 0, 0.1615], ["H", "4i", 0.2754, 0, 0.854], ["H", "4i", 0.3049, 0, 0.2766], ["H", "4i", 0.4258, 0, 0.8249], ["H", "4i", 0.4415, 0, 0.5435], ["H", "8j", 0.0648, 0.2484, 0.9616], ["H", "8j", 0.074, 0.353, 0.7798], ["H", "8j", 0.1702, 0.2502, 0.9332], ["Al", "4i", 0.0659, 0, 0.738], ["C", "4i", 0.1219, 0, 0.2995], ["C", "4i", 0.2033, 0, 0.5779], ["C", "4i", 0.212, 0, 0.4153], ["C", "4i", 0.2806, 0, 0.7285], ["C", "4i", 0.2983, 0, 0.4009], ["C", "4i", 0.3646, 0, 0.7112], ["C", "4i", 0.3736, 0, 0.5494], ["C", "8j", 0.0966, 0.2338, 0.8654]], "relaxed_in": "r²SCAN+rVV10", "starting_structure": "a measured one from the Crystallography Open Database"}, "ground_state": {"method": "r²SCAN+rVV10", "program": "dft", "energy_above_hull_meV_per_atom": 221, "magnetic_order": "none"}, "notes_on_the_results": {"notes": ["By Löwdin's projections, Al's p orbital along the axis of Vzz holds 0.51 electrons, and the two across it 0.37 each on average. These counts move charge from anions to cations, so they compare only between sites with like neighbours, and to about 0.03 electron. In our tests an imbalance of under 0.2 electron followed the gradient poorly.", "Where the asymmetry is near 1, Vzz's sign and axis say little."]}, "run_times": {"this_property": ["r²SCAN+rVV10 single point with electric field gradients (46 atoms, 96 k-points): 9 s on 16 vCPUs (AMD EPYC).", "r²SCAN+rVV10 single point (46 atoms, 96 k-points): 24 s on 16 vCPUs (Intel Xeon).", "Together these used 8.8 vCPU-minutes."]}}